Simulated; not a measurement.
{"what": "Modifying a surface, as before an etch: added HCl, on 4H-SiC(0001), with one H on each top Si atom", "coverage": "1 HCl molecule in the cell, which is 1.0 per nm², or 1/12 for each (1×1) cell of the unreconstructed face", "series": "The coverage changes, through 1, 2, 3, 4 and 6 in the cell.", "method": "Plane-wave PAW DFT in our DFT code, with a smooth cutoff centred on 570 eV, a Γ-centred 3×3 mesh, a dipole correction, and Gaussian smearing of 0.02 eV, extrapolated to zero. Slabs and gases were relaxed in r²SCAN+rVV10. RPBE, rev-vdW-DF2 and HSE06 are single points on the r²SCAN+rVV10 structures and lattice, and of those only rev-vdW-DF2 has dispersion. The cell keeps the untreated lattice, so a modified layer can be strained. Energies have no zero-point, thermal or spin–orbit terms, and none is a barrier. Each slab's energy had a search for lower electronic states, spin-polarised ones included (a lighter one in HSE06). Each gas is the lowest of a few shapes, in each functional's own lowest spin, which needn't be the measured ground state.", "starting_surface": "C₄₈H₂₄Si₄₈, over 98.3 Å². The slab was cut from the bulk crystal, with 4 bilayers and an H-capped back. The lowest bilayer and its H are held. It ends on a hexagonally stacked bilayer, which is one of this polytype's two sorts of terrace.", "search": "Basin hopping with short anneals, on the learned potentials PET-MAD-XS and PET-MAD-S (1.6), which have no spin, tried 4,824 structures, with the added atoms on the surface, in its bonds and beneath it. The lowest structures with other added elements were also tried here, first on a learned potential. The surface's own atoms could move, but none was added or lost. A structure didn't count if a molecule had come off (but for a hydride that hydrogen bonds hold), if two like added atoms had bonded, if one lay among the held atoms, or if it stood over 6 Å above the starting top. DFT calculated 8 of them and relaxed 6, with PET-MAD-S choosing the optimiser's steps. The lowest in this cell needn't be the real surface's form, nor one that it can reach.", "known_errors": "This kind's check against measurements passed for structures, and missed for energies and levels. In r²SCAN+rVV10, 25 bond lengths of adatoms on metals, Si and Ge were off by a mean 1.3% (0.03 Å), and the commonest site was right in all 30 layers, though for I on Ni(100) the lowest structure was a rebuilt one, and not the measured overlayer. It overbound H, O, Cl and I on metals by a mean 12% of the bond to the free atom (0.41 eV in 14 cases, against a mark of 8%), and by 28% in the four with a halogen. On those 14, rev-vdW-DF2 erred by 12% and RPBE by 5%. They take the lowest calculated coverage, which can be below the measured one. In r²SCAN+rVV10, eight changes of a work function, ionisation energy or electron affinity were off by a mean 38% (0.51 eV, against a mark of 25%), and 11 of 12 measured signs were right. The largest error was 87% (2.6 eV), for O on diamond, where the search found a rebuilt layer that the real surface needn't have. No binding energy was checked on a semiconductor. Against nine measured enthalpies of reactions among main-group gases, the bare electronic energies were off by a mean 2% (0.16 eV) in r²SCAN+rVV10, 8% in RPBE, 5% in rev-vdW-DF2 and 2% in HSE06. Against four of tungsten's fluorides, which also lack spin–orbit coupling, r²SCAN+rVV10 overbound by a mean 7% (0.9 eV). Removal energies haven't been checked against measurements, and aren't etch rates. They can jump by several eV between coverages, with how well the hole heals. Of about 1,600 whose remaining atoms another calculation also reached, a fifth were over 10% lower with the rest in its lowest known form. RPBE's removal energies can be far below the others'. In one test each on Si, TiN and HfO₂, relaxing the slabs in RPBE at its own volume raised them by 1, 5 and 19% (up to 0.65 eV), which closed under a fifth of that difference. A second search, twice as hard and from another seed, ended over 0.05 eV a cell above or below the first in 3 of 78 plain overlayers, and in 33 of 76 rebuilt layers. Those 33 differed by a median 3% of the mean reaction energy (0.04 eV), and four by over 10%. On the same structures and one k-point, VASP differed from our DFT code by a mean 0.7% in both 173 reaction energies (0.01 eV) and 100 removal energies (0.03 eV). Lower structures can still have been missed. A rebuilt layer's shift of levels depends on the structure that its search ended in, which all the methods share. In 76 such layers a second search moved it by a mean 22% (0.24 eV) in r²SCAN+rVV10, and by up to 2 eV, with a change of sign. It moved 78 plain overlayers' shifts by a mean 4%, and seven of those by 0.05 to 0.5 eV.", "lowest_structure_in_r²SCAN+rVV10": "Back bonds broken in the cell: 1. Added atoms that lie beneath a neighbour: 0. Atoms other than H, N, O, S and halogens that lie over 1.2 Å from the starting places that they best match: 1 C (up to 1.3 Å). Still whole: 0 of the 1 HCl. A whole HCl that only dispersion holds didn't count, and would probably be lower.", "reaction_energies_eV (negative is downhill)": [{"reaction": "HCl(g) → HCl(surface, split or whole)", "mean_from_the_starting_surface": {"r²SCAN+rVV10": 0.36, "RPBE": 0.77, "rev-vdW-DF2": 0.36, "HSE06": 0.65}, "methods_on_its_sign": "they agree"}], "taking_off_an_atom": {"about": "The energy to take one atom of the surface into the gas, alone or with ligands from within 5 Å. PET-MAD-S ranked up to 12 unlike atoms that have enough within that reach, mostly with only their own and the nearest others, and DFT relaxed what the easiest of those left behind. That had no further search, so each value is an upper bound on its reaction's energy in this cell. A lone atom was taken from a modified site. Bonds and moves are net changes, since a like atom can drop into the hole. Only these products were tried.", "from_this_surface": [{"leaves_as": "SiCl(g)", "its_unpaired_electrons_in_r²SCAN+rVV10": 1, "energy_eV": {"r²SCAN+rVV10": 7.13, "RPBE": 5.77, "rev-vdW-DF2": 6.8, "HSE06": 6.63}, "methods_on_the_sign": "they agree", "bonds_cut": {"C–Si": 3, "Si–H": 1, "Si–Cl": 1}, "net_bonds_gained_by_the_rest": {"C–H": 2, "Si–H": -1}, "its_ligands": "It had none of its 1 ligand, and took 1 from other atoms.", "atoms_tried": 3, "largest_move_of_the_rest_Å": 2.05}], "from_the_starting_surface": [{"leaves_as": "SiH(g)", "its_unpaired_electrons_in_r²SCAN+rVV10": 1, "energy_eV": {"r²SCAN+rVV10": 8.94, "RPBE": 7.86, "rev-vdW-DF2": 8.6, "HSE06": 8.72}, "methods_on_the_sign": "they agree", "bonds_cut": {"C–Si": 3, "Si–H": 2}, "net_bonds_gained_by_the_rest": {"C–H": 1}, "its_ligands": "It had 1 of its 1 ligand, but by the net change it left 1 of those behind, and took 1 from other atoms.", "atoms_tried": 1, "largest_move_of_the_rest_Å": 1.93}]}, "the_modified_layer": {"about": "All in r²SCAN+rVV10, as means over each group. For the surface's own atoms, two numbers are the values before and after the modification. Bonds are judged by distance. A back bond joins two of the starting surface's atoms, other than H and terminal groups, and counts as broken once it's 25% longer or another atom has gone into it. ICOHP (more negative for a stronger covalent bond, and not a bond energy) and the bond order ICOBI come from our DFT code's own, still provisional projection, and compare only between bonds of the same elements. Bader's charges are left out where their basins are in doubt. Löwdin's depend on the projection, and show only trends. The starting surface already has atoms like the added ones, so which count as added, here and in the structure, goes only by matching their places, and differs from the net change. That also counts any contact that has only slipped across our limit for a bond, with hardly a move.", "added_atoms": [{"atoms": "1 Cl, bonded to 1 Si", "height_over_those_Å": 2.08, "Bader_charge_e": -0.78, "Löwdin_charge_e": -0.25, "Cl–Si": {"length_Å": 2.081, "ICOHP_eV": -7.16, "ICOBI": 0.83}}, {"atoms": "1 H, bonded to 1 Si", "height_over_those_Å": 1.45, "Bader_charge_e": -0.73, "Löwdin_charge_e": -0.14, "H–Si": {"length_Å": 1.446, "ICOHP_eV": -6.72, "ICOBI": 0.81}}], "net_change_in_the_count_of_H_atoms, by_their_bonds_to_atoms_other_than_H": {"H on C": 1}, "lowest_and_highest_added_atom_over_the_starting_top_Å": [-2.74, 0.58], "mean_distance_to_the_nearest_like_added_atom_Å": {"H": 10.65, "Cl": 10.65}, "the_surface's_atoms": [{"atoms": "1 Si, bonded to 1 Cl of the added atoms", "rise_Å": -0.01, "Bader_charge_e": [2.87, 2.92], "change_of_Löwdin_charge_e": 0.15, "back_bonds_an_atom": {"before": 3.0, "kept": 3.0}, "kept_back_bonds": {"to": "C", "length_Å": [1.879, 1.867], "ICOHP_eV": [-7.02, -7.27], "ICOBI": [0.842, 0.834]}}, {"atoms": "1 Si, bonded to 1 H of the added atoms", "rise_Å": -0.18, "Bader_charge_e": [2.89, 2.88], "change_of_Löwdin_charge_e": -0.13, "back_bonds_an_atom": {"before": 4.0, "kept": 3.0, "broken": 1.0}, "kept_back_bonds": {"to": "C", "length_Å": [1.885, 1.86], "ICOHP_eV": [-7.13, -7.27], "ICOBI": [0.825, 0.85]}}], "broken_back_bonds_in_the_cell": 1}, "levels_eV": {"about": "The edges are the highest filled and lowest empty levels on the mesh, from the vacuum over the top face. The whole slab's are often states of its untreated back, so the upper half's take only levels with a third or more of their weight above about the starting slab's middle, and can jump by 1 eV or more as a level crosses that share. They are a thin slab's, which may be surface states, and aren't the bulk's ionisation energy or electron affinity.", "edges": {"r²SCAN+rVV10": {"before": {"whole_slab": [-6.13, -3.29], "upper_half": [-6.39, -3.29]}, "after": {"whole_slab": [-6.22, -3.45], "upper_half": [-6.5, -3.45]}}, "HSE06": {"before": {"whole_slab": [-6.5, -3.08], "upper_half": [-6.76, -3.08]}, "after": {"whole_slab": [-6.61, -3.25], "upper_half": [-6.89, -3.25]}}}, "rise_of_the_vacuum_level_over_the_held_atoms'_potential": {"r²SCAN+rVV10": 0.08, "RPBE": 0.07, "rev-vdW-DF2": 0.07, "HSE06": 0.1}}, "other_structures": {"others_that_r²SCAN+rVV10_relaxed_to_within_0.01_to_0.2_eV_a_cell": 1, "some_with_other_sites_or_bonds (which needn't be the next lowest)": [{"r²SCAN+rVV10_energy_above_this_one_eV_a_cell": 0.37, "added_atoms": "1 Cl bonded to 1 Si; 1 H bonded to 1 C. Broken bonds of the surface's own: 1."}]}, "structure": {"about": "Relaxed in r²SCAN+rVV10, in Cartesian Å, and without its 60 deepest atoms.", "cell": [[10.652, 0.0, 0.0], [-5.326, 9.225, 0.0], [0.0, 0.0, 30.0]], "added": ["Cl 5.29 9.22 13.34", "H 1.78 9.22 10.03"], "others": ["H 1.78 9.22 13.10", "H 3.01 7.03 12.91", "H 8.34 2.19 12.91", "H -0.73 9.22 12.91", "H 0.01 6.16 12.78", "H 5.33 3.07 12.78", "H 2.67 1.60 12.77", "H -2.66 7.62 12.77", "H 0.05 3.10 12.77", "H 5.37 6.12 12.77", "H 7.96 4.65 12.76", "H 2.63 4.57 12.76", "C 1.77 9.22 12.00", "Si 2.71 7.59 11.57", "Si 8.04 1.63 11.57", "Si -0.11 9.22 11.56", "Si 0.00 6.15 11.29", "Si 5.33 3.07 11.29", "Si -2.65 7.67 11.28", "Si 2.67 1.55 11.28", "Si 0.01 3.08 11.28", "Si 5.33 6.15 11.28", "Si 7.98 4.61 11.28", "Si 2.65 4.61 11.28", "Si 5.32 9.22 11.26", "C 4.41 7.70 10.69", "C 9.73 1.52 10.69", "C -3.55 9.22 10.68", "C -0.86 7.71 10.68", "C 4.47 1.51 10.68", "C 1.78 6.19 10.68", "C 7.11 3.04 10.68", "C -0.89 4.61 10.67", "C 4.44 4.61 10.67", "C 1.77 3.07 10.64", "C 7.10 6.15 10.64", "Si 4.42 7.69 8.78", "Si 9.75 1.53 8.78", "Si -0.87 7.70 8.78", "Si 4.45 1.52 8.78", "Si 1.78 6.17 8.78", "Si 7.10 3.06 8.78", "Si -3.55 9.22 8.78", "Si -0.89 4.61 8.77", "Si 4.44 4.61 8.77", "Si 1.77 3.07 8.76", "Si 7.10 6.15 8.76", "Si 1.78 9.22 8.58", "C 5.32 9.22 8.15", "C 0.00 6.15 8.14", "C 5.33 3.07 8.14", "C -2.66 7.69 8.14", "C 2.67 1.53 8.14", "C -0.01 3.07 8.14", "C 5.32 6.15 8.14", "C 7.99 4.61 8.14", "C 2.66 4.62 8.14", "C 2.67 7.67 8.09", "C 8.00 1.55 8.09", "C -0.02 9.22 8.09"]}, "run_times": ["r²SCAN+rVV10 relaxation of the starting surface in our DFT code, with other functionals' single points (120 atoms): 1,669 s on 16 vCPUs (Intel Xeon).", "r²SCAN+rVV10 relaxations of a gas in our DFT code, with other functionals' single points, 3 runs (2 atoms): 291 to 682 s each on 8 vCPUs (AMD EPYC).", "relaxations with the treatment undone, on the learned potential PET-MAD-S (1.6): 22 s on 16 vCPUs (Intel Xeon Platinum 8488C).", "r²SCAN+rVV10 relaxations of the surfaces that products leave behind, in our DFT code, with other functionals' single points, 4 runs (118 to 120 atoms): 731 to 2,697 s each on 16 vCPUs (AMD EPYC, Intel Xeon).", "HSE06 single points in our DFT code, from r²SCAN+rVV10's states, 2 runs (120 to 122 atoms): 1,430 to 1,717 s each on 32 vCPUs (Intel Xeon).", "HSE06 single points in our DFT code, from r²SCAN+rVV10's states, 2 runs (118 to 120 atoms): 38 to 40 s each on one H100.", "basin hopping on the learned potentials PET-MAD-XS and PET-MAD-S (1.6), 2 runs (122 atoms): 1,739 to 1,933 s each on 16 vCPUs (AMD EPYC).", "r²SCAN+rVV10 relaxations of a coverage's candidates in our DFT code, with other functionals' single points (122 atoms): 1,977 s on 16 vCPUs (Intel Xeon).", "relaxations with a learned potential, and not DFT (122 atoms): 1 s on one shared H100."]}